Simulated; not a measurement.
{"material": "amorphous SiO₂/largely crystalline HfO₂ with an oxide layer of 75% Y and 25% Rb", "family": "dipole layers between amorphous silica and largely crystalline hafnia", "design": {"dopant": "Y", "codopant": "Rb", "share": 25}, "added_cations_1e14_per_cm2": {"Rb": 1.81, "Y": 5.44}, "method": "Learned potentials made this structure. NEP89 quenched the two films, and PET-MAD relaxed them, and then, with every mass set to 25 u, melted the middle of the stack at 5000 K, held it at 3200 K for 4.5 ps, cooled it to 1400 K in 9 ps and then to 100 K, and relaxed it. r²SCAN at 500 eV (PAW, Γ point, dipole correction) then relaxed it for up to 12 steps, towards 0.12 eV/Å. Atoms tagged 0 stayed where the potentials put them, and those tagged 2 moved as one body. The undoped stacks' and crystalline oxides' values were calculated beforehand in the DFT code, with the same PAW files. A threshold shift is the vacuum step of a blank, which is the same stack with a layer of HfO₂, less this stack's.", "check_against_measurements": "This method missed its check: for six elements, differences between mean shifts were 0.32 V off, where 0.25 was allowed and predicting no change gives 0.44. That supports a large change's direction, and not its size. The other quantities are unchecked. No measured shift was compared for Rb. Measured with Y alone, in other stacks: −0.14 V for 0.1 nm of its oxide, and −0.22 V for 0.7 nm (Zheng et al., IEEE Transactions on Electron Devices, 2022).", "limits": "There is no silicon channel, gate metal or fixed charge, and the layer was put at the interface by hand. The potentials have no explicit long-range electrostatics. PET-MAD's energies favour large dipoles more than r²SCAN's do, so it probably exaggerates differences between layers. The slab's free faces can set its gap. The melt's height is fixed by an assumed volume for each oxide, which the added thickness mostly repeats.", "note": "This is one small glass. Its step scatters from glass to glass by 0.6 to 1.2 V, depending on the layer, so only the mean of many is a prediction. A state's shares are as the DFT code divides it among the atoms, and another division would give other shares.", "zero_of_the_shifts": "The blank only adds HfO₂ to HfO₂, which should shift nothing, yet its vacuum step lies 0.26 ± 0.05 V from that of the stack with no layer, for an unknown cause. So the zero of these shifts is unsure by about that much, and those from the blank were mostly more negative than the measured ones.", "threshold_shift_of_all_cells_V": {"mean": -1.014, "standard_error": 0.09, "cells": 125, "mean_from_the_stack_with_no_layer": -0.749}, "r2SCAN": {"vacuum_step_hafnia_less_silica_eV": -0.543, "slab_gap_eV": 4.194, "highest_filled_state_shares": {"O": 0.95, "Si": 0.01, "Hf": 0.02, "Rb": 0.0, "Y": 0.02}, "lowest_empty_state_shares": {"O": 0.46, "Si": 0.02, "Hf": 0.33, "Rb": 0.01, "Y": 0.17}, "threshold_shift_V": -0.795, "largest_force_left_eV_per_angstrom": 0.076, "dopants": {"Rb": {"effective_coordination_number": 7.84, "oxygen_bond_angstrom": 3.183, "share_of_its_oxygens_on_Si": 0.74, "share_of_its_oxygens_on_Hf": 0.26}, "Y": {"effective_coordination_number": 4.67, "oxygen_bond_angstrom": 2.24, "share_of_its_oxygens_on_Si": 0.25, "share_of_its_oxygens_on_Hf": 0.79}}, "Si_O_Si_bridges": 44, "oxygens_on_one_Si": 8, "O_O_bonds": 0}, "structure_from_the_learned_potentials": {"cell_angstrom": [10.5, 10.5, 30.0], "elements": "O Si O O O O Si O O O Si O O O Si O O Si O Si O Si O O O Si O Si Si O Si Si O O O O Si O O O O O Si O O O O O Si Si Si Si O O O O O O O O Si O O Si Si Si O O Si O Si O Hf O O O Hf Hf Hf O O O Hf Hf O O O Hf Hf O O Hf O O O O Hf O O Hf Hf Hf O O O O O O Hf O Hf O O O O O Hf O Hf Hf O Hf O Hf O O O O O O Hf O Hf O O O O O Hf Hf O O O O Rb O Y O Y O O O O Y Y O O Rb O Y Y O", "tags": "101011110110010110111010100010111101110000100001001010100100000101101100222222211122122112121111122112221122211121212121212121212211221212111211111111111111111111", "positions_angstrom": [[8.882, 3.458, 12.722], [9.276, 6.598, 9.087], [2.381, 0.061, 11.273], [2.996, 5.014, 5.37], [0.355, 2.587, 11.248], [9.49, 6.718, 13.329], [1.753, 6.432, 11.914], [10.178, 9.739, 11.176], [1.563, 6.036, 7.101], [8.856, 6.398, 10.615], [1.175, 9.551, 11.904], [9.256, 2.443, 7.654], [2.486, 1.594, 9.094], [6.898, 2.85, 11.092], [8.118, 1.306, 7.543], [7.273, 0.085, 11.137], [6.108, 1.679, 16.883], [5.619, 5.34, 8.641], [4.028, 1.832, 13.59], [3.355, 0.604, 10.094], [0.495, 2.329, 13.818], [3.418, 9.474, 7.624], [4.446, 3.933, 15.151], [8.483, 7.932, 8.568], [10.091, 8.008, 15.757], [4.455, 5.193, 6.073], [5.246, 6.572, 5.71], [1.819, 4.564, 6.437], [9.175, 6.934, 14.954], [4.248, 5.209, 7.731], [7.352, 3.822, 12.378], [1.138, 3.796, 10.481], [1.912, 6.148, 13.464], [3.251, 6.267, 11.22], [0.328, 7.123, 9.033], [7.31, 5.504, 12.326], [8.676, 9.999, 11.794], [2.793, 3.755, 10.53], [0.644, 3.569, 8.942], [4.739, 2.2, 7.787], [10.146, 8.079, 6.659], [4.772, 8.794, 7.048], [8.42, 6.774, 12.13], [6.522, 4.073, 8.122], [7.016, 1.912, 6.509], [3.622, 9.763, 9.227], [6.17, 6.789, 8.169], [4.909, 1.114, 10.482], [5.922, 2.996, 7.031], [5.887, 7.631, 6.795], [6.57, 1.386, 10.407], [8.675, 8.676, 7.143], [1.287, 9.897, 13.455], [8.685, 10.321, 7.192], [9.088, 0.848, 12.684], [0.257, 4.085, 6.334], [2.465, 3.141, 6.958], [0.837, 5.264, 11.162], [2.119, 8.528, 7.477], [7.323, 1.287, 8.958], [10.026, 3.853, 7.788], [3.101, 0.407, 6.891], [5.366, 3.873, 5.771], [4.796, 3.215, 13.718], [0.922, 7.451, 7.54], [9.988, 2.259, 12.607], [6.439, 3.26, 13.606], [9.201, 5.213, 8.188], [3.91, 4.797, 11.1], [5.227, 5.096, 10.176], [3.167, 1.871, 7.639], [7.318, 8.254, 6.305], [9.596, 2.35, 23.1], [8.241, 9.353, 24.561], [2.99, 5.849, 24.571], [8.241, 5.849, 24.562], [9.609, 5.848, 23.094], [6.939, 4.097, 24.2], [9.609, 9.35, 23.092], [5.731, 3.696, 19.119], [1.806, 1.439, 19.391], [7.01, 6.408, 20.503], [1.694, 7.599, 24.201], [6.946, 7.6, 24.192], [8.869, 4.547, 19.011], [8.182, 0.613, 22.611], [5.791, 2.351, 24.629], [1.775, 2.574, 17.415], [8.595, 7.681, 20.042], [2.933, 4.092, 22.62], [4.369, 4.304, 12.557], [1.686, 0.601, 24.208], [7.988, 7.042, 18.108], [2.897, 9.513, 17.114], [5.53, 8.907, 16.894], [7.594, 7.389, 15.009], [6.455, 7.076, 16.567], [0.538, 2.35, 24.63], [5.462, 4.097, 22.816], [4.73, 0.236, 17.129], [5.126, 3.394, 17.074], [4.356, 5.85, 23.098], [0.213, 4.097, 22.818], [5.801, 5.855, 24.62], [4.505, 6.702, 15.922], [0.918, 1.012, 16.392], [2.945, 7.602, 22.616], [5.46, 0.604, 22.816], [4.344, 2.351, 23.107], [9.872, 2.287, 20.923], [3.181, 0.451, 20.437], [6.504, 4.96, 16.906], [5.802, 9.348, 24.622], [3.16, 7.693, 19.519], [5.471, 7.601, 22.804], [1.634, 5.392, 20.474], [6.939, 0.602, 24.199], [0.687, 3.776, 18.658], [4.356, 9.351, 23.1], [0.047, 0.425, 20.219], [2.982, 2.352, 24.589], [1.45, 7.409, 20.54], [8.183, 4.09, 22.612], [10.334, 4.226, 20.36], [0.549, 5.853, 24.625], [1.331, 4.023, 16.143], [2.99, 9.352, 24.572], [4.579, 9.464, 21.058], [0.212, 0.604, 22.817], [2.931, 0.613, 22.621], [3.608, 7.678, 17.482], [3.39, 3.815, 18.014], [1.688, 4.097, 24.207], [8.233, 2.351, 24.58], [9.713, 6.122, 21.004], [0.223, 7.6, 22.808], [5.323, 6.792, 18.494], [8.196, 7.602, 22.607], [5.265, 7.549, 20.358], [7.022, 5.178, 18.906], [9.496, 9.33, 20.994], [0.548, 9.347, 24.623], [6.927, 8.95, 20.088], [0.144, 7.597, 19.026], [5.018, 8.518, 11.885], [4.445, 5.878, 21.053], [0.057, 5.675, 17.407], [9.845, 10.48, 18.522], [2.091, 1.133, 14.462], [1.968, 6.735, 16.918], [1.465, 7.988, 11.572], [1.618, 9.622, 20.645], [9.348, 5.512, 15.7], [6.38, 0.366, 20.657], [3.61, 4.122, 20.185], [8.05, 8.439, 12.112], [4.228, 2.121, 21.022], [8.779, 2.695, 15.737], [4.746, 0.444, 19.065], [0.567, 9.417, 17.068], [2.742, 5.431, 15.24], [3.486, 1.713, 16.497]]}, "structure_after_r2SCAN": {"cell_angstrom": [10.5, 10.5, 30.0], "elements": "O Si O O O O Si O O O Si O O O Si O O Si O Si O Si O O O Si O Si Si O Si Si O O O O Si O O O O O Si O O O O O Si Si Si Si O O O O O O O O Si O O Si Si Si O O Si O Si O Hf O O O Hf Hf Hf O O O Hf Hf O O O Hf Hf O O Hf O O O O Hf O O Hf Hf Hf O O O O O O Hf O Hf O O O O O Hf O Hf Hf O Hf O Hf O O O O O O Hf O Hf O O O O O Hf Hf O O O O Rb O Y O Y O O O O Y Y O O Rb O Y Y O", "tags": "101011110110010110111010100010111101110000100001001010100100000101101100222222211122122112121111122112221122211121212121212121212211221212111211111111111111111111", "positions_angstrom": [[8.838, 3.414, 12.725], [9.276, 6.598, 9.087], [2.348, 0.034, 11.249], [2.996, 5.014, 5.37], [0.318, 2.578, 11.232], [9.425, 6.622, 13.33], [1.731, 6.409, 11.916], [10.157, 9.711, 11.145], [1.563, 6.036, 7.101], [8.824, 6.383, 10.602], [1.148, 9.521, 11.881], [9.256, 2.443, 7.654], [2.486, 1.594, 9.094], [6.872, 2.821, 11.08], [8.118, 1.306, 7.543], [7.264, 0.049, 11.116], [5.991, 1.478, 16.864], [5.619, 5.34, 8.641], [3.984, 1.742, 13.515], [3.342, 0.597, 10.099], [0.475, 2.297, 13.796], [3.418, 9.474, 7.624], [4.33, 3.78, 15.132], [8.483, 7.932, 8.568], [9.937, 7.955, 15.697], [4.455, 5.193, 6.073], [5.246, 6.572, 5.71], [1.819, 4.564, 6.437], [9.073, 6.814, 14.951], [4.248, 5.209, 7.731], [7.311, 3.781, 12.376], [1.118, 3.788, 10.485], [1.86, 6.107, 13.46], [3.234, 6.243, 11.232], [0.328, 7.123, 9.033], [7.262, 5.454, 12.285], [8.663, 9.961, 11.783], [2.77, 3.742, 10.52], [0.644, 3.569, 8.942], [4.739, 2.2, 7.787], [10.146, 8.079, 6.659], [4.772, 8.794, 7.048], [8.377, 6.725, 12.123], [6.522, 4.073, 8.122], [7.016, 1.912, 6.509], [3.622, 9.763, 9.227], [6.17, 6.789, 8.169], [4.9, 1.096, 10.476], [5.922, 2.996, 7.031], [5.887, 7.631, 6.795], [6.557, 1.358, 10.404], [8.675, 8.676, 7.143], [1.25, 9.859, 13.431], [8.685, 10.321, 7.192], [9.071, 0.811, 12.67], [0.257, 4.085, 6.334], [2.465, 3.141, 6.958], [0.811, 5.256, 11.146], [2.119, 8.528, 7.477], [7.323, 1.287, 8.958], [10.026, 3.853, 7.788], [3.101, 0.407, 6.891], [5.366, 3.873, 5.771], [4.738, 3.129, 13.69], [0.922, 7.451, 7.54], [9.959, 2.233, 12.594], [6.386, 3.202, 13.592], [9.201, 5.213, 8.188], [3.889, 4.775, 11.1], [5.203, 5.089, 10.168], [3.167, 1.871, 7.639], [7.318, 8.254, 6.305], [9.43, 2.091, 23.1], [8.076, 9.095, 24.561], [2.825, 5.591, 24.57], [8.075, 5.59, 24.562], [9.443, 5.59, 23.093], [6.774, 3.838, 24.199], [9.443, 9.092, 23.092], [5.584, 3.468, 19.092], [1.672, 1.205, 19.393], [6.859, 6.162, 20.491], [1.528, 7.34, 24.2], [6.78, 7.341, 24.192], [8.713, 4.31, 19.01], [8.017, 0.355, 22.61], [5.626, 2.093, 24.628], [1.649, 2.388, 17.439], [8.448, 7.438, 20.046], [2.767, 3.833, 22.619], [4.333, 4.246, 12.544], [1.521, 0.343, 24.207], [7.834, 6.814, 18.1], [2.79, 9.336, 17.134], [5.406, 8.703, 16.857], [7.467, 7.183, 14.989], [6.328, 6.864, 16.562], [0.373, 2.091, 24.63], [5.296, 3.838, 22.815], [4.624, 0.024, 17.119], [4.983, 3.177, 17.065], [4.191, 5.591, 23.098], [0.047, 3.838, 22.817], [5.635, 5.596, 24.62], [4.363, 6.498, 15.931], [0.817, 0.856, 16.354], [2.78, 7.343, 22.616], [5.295, 0.345, 22.816], [4.179, 2.092, 23.107], [9.729, 2.039, 20.925], [3.046, 0.198, 20.424], [6.36, 4.75, 16.885], [5.636, 9.09, 24.622], [3.009, 7.458, 19.515], [5.306, 7.343, 22.804], [1.479, 5.152, 20.475], [6.774, 0.344, 24.199], [0.532, 3.539, 18.666], [4.19, 9.093, 23.1], [-0.09, 0.182, 20.223], [2.817, 2.094, 24.588], [1.313, 7.176, 20.556], [8.018, 3.832, 22.611], [10.173, 3.981, 20.367], [0.384, 5.594, 24.624], [1.227, 3.839, 16.165], [2.824, 9.094, 24.572], [4.418, 9.211, 21.058], [0.047, 0.345, 22.816], [2.766, 0.355, 22.621], [3.479, 7.485, 17.485], [3.252, 3.616, 18.02], [1.522, 3.838, 24.206], [8.067, 2.093, 24.579], [9.538, 5.86, 21.009], [0.058, 7.342, 22.807], [5.186, 6.593, 18.481], [8.03, 7.343, 22.606], [5.118, 7.304, 20.365], [6.874, 4.954, 18.889], [9.358, 9.076, 20.992], [0.383, 9.088, 24.623], [6.778, 8.706, 20.112], [-0.007, 7.334, 19.049], [5.012, 8.482, 11.836], [4.298, 5.624, 21.046], [-0.04, 5.472, 17.454], [9.737, 10.253, 18.52], [2.044, 1.075, 14.467], [1.824, 6.576, 16.904], [1.448, 7.962, 11.556], [1.475, 9.38, 20.642], [9.304, 5.404, 15.698], [6.227, 0.13, 20.674], [3.464, 3.869, 20.196], [8.05, 8.406, 12.113], [4.106, 1.856, 21.02], [8.672, 2.569, 15.729], [4.617, 0.198, 19.052], [0.467, 9.275, 17.02], [2.606, 5.275, 15.232], [3.389, 1.536, 16.492]]}, "run_times": ["melt and quench of 2 cells with the learned potential PET-MAD, 64 runs (162 atoms): 2,376 to 4,956 s each on 4 vCPUs (AMD EPYC, Intel Xeon).", "r²SCAN relaxation, 126 runs (162 atoms): 130 to 880 s each on 16 vCPUs (AMD EPYC, Intel Xeon).", "HSE06 single point, 4 runs (162 atoms): 788 to 1,684 s each on 16 vCPUs (Intel Xeon)."]}